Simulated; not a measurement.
{"formula": "ScHfSn4", "space_group": "Amm2", "property": "Bader charges", "method": {"name": "r²SCAN, with Bader's analysis of the density", "program": "our DFT code", "known_error": "In our tests on over 100 crystals, our DFT code's and VASP's mean charges of an element differed by 0.01 e in the median, and by about 0.3 e at most, in perchlorates, where our DFT code's match a calculation with all the electrons."}, "notes": ["Sites are numbered by element in the order of the structure's list, and are given only where an element's atoms differ by 0.05 e or more.", "A Bader charge is not an oxidation state: in a salt it's usually smaller, and in an alloy it also counts how the atoms share the space.", "Our own script averages the atoms' charges, and gives any maximum of the density on a bond between two like atoms of a non-metal or metalloid to those atoms.", "Electrons between the atoms, as in an electride, count as an atom's unless the density has a maximum there.", "The values leave out spin–orbit coupling."], "structure": {"cell": {"a": 4.21, "b": 4.162, "c": 15.804}, "sites": [["Sc", "2a", 0, 0, 0], ["Hf", "2b", 0.5, 0, 0.2033], ["Sn", "2a", 0, 0, 0.349], ["Sn", "2a", 0, 0, 0.6662], ["Sn", "2b", 0.5, 0, 0.5359], ["Sn", "2b", 0.5, 0, 0.8504]], "relaxed_in": "r²SCAN", "starting_structure": "a calculated one from the Open Quantum Materials Database"}, "values": {"mean_charges_e": {"Sc": 1.43, "Hf": 1.28, "Sn": -0.68}, "charges_of_unlike_sites_e": {"Sn1": -0.5, "Sn2": -0.86, "Sn3": -0.87, "Sn4": -0.48}, "mean_basin_volumes_Å3": {"Sc": 12.7, "Hf": 17.3, "Sn": 27.1}}, "ground_state": {"method": "r²SCAN", "program": "our DFT code", "energy_above_hull_meV_per_atom": 17, "magnetic_order": "none"}, "run_times": {"this_property": ["Our DFT code, r²SCAN single point with Bader charges (6 atoms, 672 k-points): 42 s on 4 vCPUs (AMD EPYC)."]}}